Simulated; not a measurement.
{"formula": "C26H32N2O8", "space_group": "P-1", "property": "relaxed structure and formation energy", "method": {"name": "r²SCAN+rVV10", "program": "dft", "known_error": "On molecular and organic crystals with hydrogen in our tests, none with a Hubbard U, it put 14 formation energies 0.1 eV per atom below their measured enthalpies, and made volumes 5% too small, on average. Its competing phases and elements may have used any of our builds. Put on one zero, their energies agreed within 0.13 meV per atom in nine of ten, but about one magnetic run in fifty ended in another state."}, "notes": ["The hull is built from a list of measured and predicted phases of these elements, in the same method. Most of those were relaxed by a learned potential and then loosely by DFT, which in a few left the potential's cell as it was.", "The formation energy leaves out zero-point energy, which matters with so much hydrogen.", "The cohesive energy is relative to free atoms, and not to free molecules.", "An organic compound can lie far above the hull and still keep, since its bonds change only over high barriers.", "The groups are judged by their atoms' distances, and leave out bonds to metals.", "A label such as C1 counts that element's sites, in the structure's order.", "The formation energy is relative to graphite, H₂ molecules, O₂ molecules and N₂ molecules.", "Our list of phases has no other structure of this formula, so none was compared.", "In a crystal of molecules, the gap in r²SCAN+rVV10 was typically 35 to 45% narrower than by G₀W₀ in our tests."], "values": {"formation_energy_eV_per_atom": -0.298, "energy_above_hull_meV_per_atom": 170, "cohesive_energy_eV_per_atom": 4.82, "band_gap_eV": 3.29, "gap_is_direct": false, "least_direct_gap_eV": 3.3, "density_g_per_cm3": 1.45, "volume_Å3_per_atom": 8.42, "magnetic_order": "none", "covalent_groups_of_non_metals_per_formula_unit": {"C9H10O4": 2, "C8H12N2": 1}, "dimensions_of_bonding": 0, "is_polar": false, "nearest_neighbours_Å": {"H–O": 1.01, "C–H": 1.08, "C–O": 1.22, "C–N": 1.33}, "neighbours": {"C1": "2 H at 1.09 Å (111° apart) and 2 C at 1.54 Å (C–C–C 94°)", "C2, C5, C6 and C7": "1 H at 1.09 to 1.10 Å and 3 C at 1.50 to 1.59 Å", "C3 and C4": "1 N at 1.33 Å and 2 C at 1.40 to 1.49 Å", "C8 and C9": "3 H at 1.09 to 1.10 Å and 1 C at 1.49 Å", "C10 and C13": "2 O at 1.22 to 1.33 Å (123 to 124° apart) and 1 C at 1.50 Å", "C11 and C12": "1 H at 1.08 Å and 2 C (1 at 1.34 and 1 at 1.51 Å) (C–C–C 108°)", "H1, H2, H3, H4, H5, H6, H7, H8, H9, H10, H12, H13, H14 and H16": "1 C at 1.08 to 1.10 Å", "H11": "1 O at 1.01 Å, facing 1 O at 1.61 Å (O–H···O 177°)", "H15": "1 O at 1.04 Å, facing 1 N at 1.59 Å (O–H···N 174°)", "O1 and O3": "1 H at 1.01 to 1.04 Å and 1 C at 1.32 to 1.33 Å", "O2 and O4": "1 C at 1.22 to 1.23 Å", "N": "2 C at 1.33 Å (120° apart)"}, "lowest_mixture_of_other_formulas": [{"formula": "C", "share_of_atoms": 0.346}, {"formula": "H2O", "space_group": "R-3", "share_of_atoms": 0.265, "formation_energy_eV_per_atom": -1.067, "structure_is_from": "the Materials Project"}, {"formula": "NH3·H2O", "space_group": "Pbca", "share_of_atoms": 0.206, "formation_energy_eV_per_atom": -0.675}, {"formula": "CH4", "space_group": "I-43m", "share_of_atoms": 0.184, "formation_energy_eV_per_atom": -0.258, "structure_is_from": "the Materials Project"}], "energy_above_that_mixture_meV_per_atom": 170}, "structure": {"cell": {"a": 5.894, "b": 9.002, "c": 11.298, "alpha": 102.04, "beta": 97.31, "gamma": 98.38}, "sites": [["C", "2i", 0.0297, 0.2441, 0.4651], ["C", "2i", 0.0652, 0.888, 0.6494], ["C", "2i", 0.1039, 0.381, 0.9547], ["C", "2i", 0.107, 0.5985, 0.1063], ["C", "2i", 0.1168, 0.7895, 0.7479], ["C", "2i", 0.1955, 0.6879, 0.5406], ["C", "2i", 0.1995, 0.6496, 0.6689], ["C", "2i", 0.2195, 0.2508, 0.904], ["C", "2i", 0.227, 0.7081, 0.2227], ["C", "2i", 0.2887, 0.8779, 0.8587], ["C", "2i", 0.2952, 0.9504, 0.6169], ["C", "2i", 0.3737, 0.8313, 0.5535], ["C", "2i", 0.4201, 0.606, 0.7226], ["H", "2i", 0.0456, 0.2492, 0.2221], ["H", "2i", 0.0489, 0.0303, 0.3236], ["H", "2i", 0.065, 0.1983, 0.5466], ["H", "2i", 0.0648, 0.5489, 0.6615], ["H", "2i", 0.1078, 0.7281, 0.2886], ["H", "2i", 0.1038, 0.141, 0.8937], ["H", "2i", 0.182, 0.3218, 0.4545], ["H", "2i", 0.2086, 0.5892, 0.4692], ["H", "2i", 0.2596, 0.2583, 0.8133], ["H", "2i", 0.2925, 0.8207, 0.2056], ["H", "2i", 0.3216, 0.9682, 0.0298], ["H", "2i", 0.3705, 0.6632, 0.2651], ["H", "2i", 0.3802, 0.2517, 0.9638], ["H", "2i", 0.3891, 0.0672, 0.6511], ["H", "2i", 0.4376, 0.4462, 0.1297], ["H", "2i", 0.4574, 0.1673, 0.4742], ["O", "2i", 0.1997, 0.9013, 0.9609], ["O", "2i", 0.4159, 0.413, 0.3308], ["O", "2i", 0.4084, 0.5815, 0.8335], ["O", "2i", 0.4934, 0.9272, 0.8552], ["N", "2i", 0.2056, 0.4798, 0.0597]], "relaxed_in": "r²SCAN+rVV10", "before_relaxation": {"source": "a measured one from the Crystallography Open Database", "space_group": "P-1", "cell": {"a": 6.106, "b": 9.293, "c": 11.58, "alpha": 101.88, "beta": 97.89, "gamma": 98.59}, "sites": [["C", "2i", 0.0134, 0.2431, 0.4587], ["C", "2i", 0.0854, 0.8841, 0.6529], ["C", "2i", 0.0991, 0.3847, 0.9586], ["C", "2i", 0.0991, 0.5936, 0.1067], ["C", "2i", 0.1339, 0.7887, 0.7482], ["C", "2i", 0.2036, 0.6914, 0.5455], ["C", "2i", 0.2108, 0.6539, 0.6701], ["C", "2i", 0.2126, 0.2566, 0.9147], ["C", "2i", 0.2167, 0.6986, 0.2209], ["C", "2i", 0.2984, 0.8772, 0.8581], ["C", "2i", 0.3013, 0.9424, 0.6205], ["C", "2i", 0.3775, 0.8277, 0.5559], ["C", "2i", 0.4272, 0.612, 0.7222], ["H", "2i", 0.0079, 0.2474, 0.2275], ["H", "2i", 0.0104, 0.042, 0.3268], ["H", "2i", 0.0506, 0.2073, 0.5306], ["H", "2i", 0.0919, 0.5667, 0.6603], ["H", "2i", 0.1088, 0.7236, 0.2712], ["H", "2i", 0.1171, 0.164, 0.9132], ["H", "2i", 0.1412, 0.311, 0.4471], ["H", "2i", 0.2036, 0.607, 0.479], ["H", "2i", 0.241, 0.2577, 0.8353], ["H", "2i", 0.2929, 0.788, 0.204], ["H", "2i", 0.3045, 0.948, 0.0108], ["H", "2i", 0.3242, 0.6519, 0.2613], ["H", "2i", 0.3525, 0.266, 0.9674], ["H", "2i", 0.3732, 0.042, 0.6412], ["H", "2i", 0.4685, 0.4499, 0.1509], ["H", "2i", 0.49, 0.1676, 0.4754], ["O", "2i", 0.2089, 0.8995, 0.9539], ["O", "2i", 0.4155, 0.4009, 0.3286], ["O", "2i", 0.4186, 0.582, 0.8271], ["O", "2i", 0.494, 0.9262, 0.8574], ["N", "2i", 0.1965, 0.4791, 0.0617]]}}, "measured": ["Measured at 298 K: a = 6.106 Å, b = 9.293 Å, c = 11.580 Å, α = 101.88°, β = 97.89° and γ = 98.59° (Acta Crystallographica E, 2005; COD 2205342). The relaxed volume is 8.6% smaller. In the measured cell, the relaxed fractional coordinates put every atom but H within 0.14 Å of its measured place, and every H within 0.31 Å. A measured place of H is often rough, above all where it was found with X-rays, which hardly see H and put it too near the atom that it is bonded to."], "notes_on_the_results": {"notes": ["DFT reaches this structure both by itself and after a learned potential has taken the relaxation's first steps. No distortion of lower symmetry was looked for, except any that an order of spins or orbitals brings, so the crystal may be unstable against one.", "Its volume ends 9% smaller than in the measured structure from which it began. The calculation leaves out thermal and zero-point expansion.", "The strongest bonds, judged by their lengths, form separate C₉H₁₀O₄ and C₈H₁₂N₂ groups, and the shortest contact between those is H–N at 1.59 Å. Between atoms other than H it is O–O at 2.62 Å.", "No moments survive from a start with parallel spins.", "The band gap is indirect, from a point near k = (0.36, 0.13, 0.04) to the zone-boundary point k = (0.5, 0, −0.5). The least direct gap lies at the zone-boundary point k = (0.5, 0, 0). Here k is in the reciprocal axes of the conventional cell."]}, "run_times": {"relaxation_and_ground_state": ["The learned potential PET-MAD, first guess at the structure, which DFT may not use (68 atoms): 52 s on 4 vCPUs (AMD EPYC).", "r²SCAN+rVV10 single point, 2 runs (68 atoms, 16 k-points, spin-polarised): 20 to 21 s each on 16 vCPUs (Intel Xeon).", "r²SCAN+rVV10 relaxation, 4 runs (68 atoms): from 18 s (12 k-points, 8 steps) to 1.7 min (16 k-points, 15 steps) on 16 vCPUs, summing to 2.8 min.", "r²SCAN+rVV10 single point with band energies, 2 runs (68 atoms, 16 k-points): 18 s (bands at 45 k-points) and 54 s (bands at 82 k-points) on 16 vCPUs (Intel Xeon).", "Together these used 78 vCPU-minutes."]}}